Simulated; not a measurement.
{"formula": "CsAgPuCl6", "space_group": "P-31c", "property": "refractive index and optical absorption", "method": {"name": "r²SCAN+rVV10 by independent particles, moved to HSE06's gap, without excitons, local fields, phonons or spin–orbit coupling", "program": "dft", "known_error": "We have no test on magnets, and in our tests on 54 other crystals with direct gaps over 1.2 eV, it missed the refractive index measured below the gap by 3% on average."}, "notes": ["Spin–orbit coupling, which is left out, splits a partly filled f shell, and may change the gap and this spectrum markedly.", "The onsets share the error of HSE06's gap. We have no test on such magnets, and in our tests on four magnetic dioxides of actinides HSE06 missed the measured gap by 0.3 eV on average.", "Coordinates of k are in the reciprocal axes of the conventional cell.", "The remaining notes are on the crystal's structure and ground state.", "A partly filled 5f shell has several states in r²SCAN, and a calculation can end in one that is up to 0.1 eV per atom above the lowest, with another gap and another ranking of the magnetic orders.", "r²SCAN puts the filled 5f levels of plutonium too high and the empty ones too low, so the real gap may be much wider than r²SCAN's, as it was by 1.5 to 2 eV in our tests of three dioxides.", "r²SCAN+rVV10 can choose the wrong magnetic order, or give one to a crystal that really has none."], "caution": "Some of these results are doubtful; see the notes after them.", "values": {"refractive_index_at_long_wavelengths": 1.75, "electronic_permittivity": 3.08, "refractive_index_at_589_nm": 1.87, "refractive_index_at_589_nm_by_polarisation": {"across c": 1.93, "along c": 1.76}, "birefringence_at_long_wavelengths": 0.086, "birefringence_at_589_nm": 0.32, "abbe_number": null, "onset_of_direct_absorption_at_1_per_μm_eV": 1.86, "onset_above_band_gap_eV": 0.03, "onset_of_direct_absorption_at_10_per_μm_eV": 2.23, "direct_absorption_at_589_nm_per_μm": 0.055, "efficiency_of_an_ideal_solar_cell_0.5_μm_thick_by_direct_absorption_percent": 16.8}, "structure": {"cell": {"a": 6.767, "c": 15.85}, "sites": [["Cs", "2b", 0, 0, 0], ["Ag", "2c", "1/3", "2/3", 0.25], ["Pu", "2d", "2/3", "1/3", 0.25], ["Cl", "12i", 0.0133, 0.3614, 0.6536]], "relaxed_in": "r²SCAN+rVV10", "starting_structure": "a calculated one from the Alexandria database"}, "ground_state": {"method": "r²SCAN+rVV10", "program": "dft", "energy_above_hull_meV_per_atom": 56, "magnetic_order": "ferromagnetic", "kind_of_order_is_decided_in_this_method": false}, "notes_on_the_results": {"notes": ["Every transition is moved up by 1.21 eV, which makes the least direct gap 1.86 eV, as in HSE06. The band gap in HSE06 is 1.83 eV, and without phonons nothing is absorbed between the two.", "The transition across r²SCAN+rVV10's least direct gap, at a point near k = (0.13, 0.12, 0.39), is forbidden or nearly so: its Kane energy 2|p|²/m is under 0.01 eV. No transition at that point up to 3.0 eV higher has a mean Kane energy of 1 eV.", "The polarisations' onsets lie close together: their spread, from where one reaches 1 per μm to where all do, is 0.05 eV.", "Up to 9 eV, the mean ε₂, smoothed by 0.1 eV, has 5 peaks, of which the lowest in energy and the most prominent are 1.0 at 2.3 eV, 0.66 at 3.5 eV, 1.7 at 5.8 eV and 2.2 at 6.8 eV.", "Light of 589 nm lies above the direct gap, so the index there is the real part of a complex one, which we haven't tested and which can change fast with the wavelength. The mean index doesn't rise from 656 nm to 486, where it is 2.00 and 1.68, so it has no Abbe number.", "Sunlight (AM1.5G) offers 18.9 mA/cm² above the band gap of 1.83 eV, of which a film 500 nm thick on a mirror, with no reflection at its front, absorbs 12.0. With only the radiative loss of a perfect absorber with that gap, a film's efficiency would be 16.8%. That is as uncertain as the absorption near the edge.", "The shift exceeds the gap that it corrects, so the strength of the absorption near the edge is uncertain. Where that absorption is strong, the index is uncertain too, even at long wavelengths. In a magnet one shift for all transitions is crude, and those within an ion's own shell, which colour many such crystals, are missing. Its magnetic order, with its orbitals, has less symmetry than the given structure, and so adds to any difference between polarisations. Domains, or warmth, would average that part out. With Pu, spin–orbit coupling could lower the edge by anything from almost nothing to about 1.2 eV, and no value from this spectrum is corrected for that. If p, d or f levels of Pu form a band edge, spin–orbit coupling mixes them, which can brighten a weak or forbidden transition, though not one that parity forbids. r²SCAN+rVV10 misplaces the f levels of Pu, so the transitions from or to them are unreliable.", "The order of its spins splits polarisations that the given structure makes alike, so the spread of the onsets is unsure, and the birefringence may owe something to that order.", "The remaining notes are on the crystal's structure and ground state.", "The ground state's moments on plutonium are the spins alone, without the orbital moments that spin–orbit coupling brings. The real moments on plutonium, and their order, may be quite different, or they may vanish.", "The magnetic order is undecided, since the lowest states are too close to rank with confidence.", "A distortion to a lower symmetry strains the crystal by up to 1.5% and shifts atoms by up to 0.05 Å, which is averaged out in the structure that is given."]}, "run_times": {"this_property": ["HSE06 single point with band energies, 2 runs (18 atoms, 12 k-points, bands at 8 k-points, spin-polarised): 13 to 21 min each on 32 vCPUs (Intel Xeon).", "PBEsol+U single point, 2 runs (18 atoms, 9 k-points, spin-polarised): 34 s to 6.4 min each on 4 vCPUs (Intel Xeon).", "PBEsol+U search for the lowest filling of the orbitals (18 atoms, 9 k-points, spin-polarised, light settings): 6.8 min on 4 vCPUs (Intel Xeon).", "r²SCAN+rVV10 single point with independent-particle optics, 2 runs (18 atoms, 72 k-points, spin-polarised): 5.0 min (1 k-point for the optics, 55 empty bands) and 51 min (131 empty bands, k·p interpolation between the k-points) on 16 vCPUs (Intel Xeon).", "Together these used 34 vCPU-hours."]}}